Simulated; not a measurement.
{"formula": "NiPt4Au", "space_group": "P4/mmm", "property": "magnetic ground state among collinear orders", "method": {"name": "r²SCAN", "program": "dft", "known_error": "On metals of V to Ni other than oxides and halides in our tests, it told rightly whether a magnet has a net moment or is an antiferromagnet in 82 of 96, made strong magnets' net moments 14% too large on average, and gave moments to 13 of 22 that have no magnetic order. Its competing phases and elements may have used any of our builds. Put on one zero, their energies agreed within 0.13 meV per atom in nine of ten, but about one magnetic run in fifty ended in another state."}, "notes": ["The moments are spins alone, and a site's is that within a sphere whose radius is about 0.4 of its atom's shortest bond.", "A label such as Pt1 counts that element's sites, in the structure's order.", "The values with spin–orbit coupling rest on a further run, with no atom moved and the spins started along c. All the others leave it out.", "Moments that are too large can reverse the polarisation's sign, as they do in iron.", "In our tests r²SCAN made most magnetic metals' net moments too large, a few by over half. A weak moment can be several times too large, and even a large one may not be real."], "caution": "Some of these results are doubtful; see the notes after them.", "values": {"magnetic_order": "ferromagnetic", "kind_of_order_is_decided_in_this_method": true, "net_moment_μB_per_formula_unit": 1.99, "magnetisation_T": 0.26, "site_moments_μB": {"Ni": 1.09, "Pt1": 0.14, "Pt2": 0.35}, "spin_polarisation_at_fermi_level_percent": -25, "with_spin_orbit": {"sizes_of_spin_moments_μB": {"Ni": 1.04, "Pt": {"from": 0.11, "to": 0.31}}, "net_spin_moment_μB_per_formula_unit": 1.79}, "without_it_on_the_same_k_points": {"sizes_of_spin_moments_μB": {"Ni": 1.09, "Pt": {"from": 0.12, "to": 0.34}}, "net_spin_moment_μB_per_formula_unit": 1.92}, "list_of_orders": [{"order": "parallel spins", "energy_meV_per_magnetic_atom": 0}, {"order": "spins opposed in none of the Ni–Ni pairs at 2.77 Å and all at 11.70 Å", "energy_meV_per_magnetic_atom": 14.0}, {"order": "spins opposed in 1/4 of the Ni–Ni pairs at 2.77 Å and all at 11.70 Å", "energy_meV_per_magnetic_atom": 62}, {"order": "spins opposed in 1/4 of the Ni–Ni pairs at 2.77 Å and none at 11.70 Å", "energy_meV_per_magnetic_atom": 65}, {"order": "spins opposed in all of the Ni–Ni pairs at 2.77 Å and none at 11.70 Å", "energy_meV_per_magnetic_atom": 73}]}, "structure": {"cell": {"a": 2.767, "c": 11.696}, "sites": [["Ni", "1a", 0, 0, 0], ["Pt", "2g", 0, 0, 0.3186], ["Pt", "2h", 0.5, 0.5, 0.146], ["Au", "1d", 0.5, 0.5, 0.5]], "relaxed_in": "r²SCAN", "starting_structure": "a calculated one from the Alexandria database"}, "ground_state": {"method": "r²SCAN", "program": "dft", "energy_above_hull_meV_per_atom": 31}, "notes_on_the_results": {"notes": ["By their coarse meshes of k-points, the list's energies can be several meV off.", "The polarisation is averaged over about 0.1 eV, and is negative since it favours the minority spin.", "This is the lowest state found from 11 collinear starts. The list's distances and energies, per Ni, are from rougher runs with fewer k-points, on the structure relaxed from parallel spins. With the two compared states relaxed and with the full k-points, the best other state lies 10.9 meV per Ni higher. The list leaves out further states, from +74 up."]}}